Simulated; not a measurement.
{"formula": "Cs2Rb4ZnFeO5", "space_group": "Cm", "property": "effective masses", "method": {"name": "r²SCAN+U without spin–orbit coupling or phonons, as the bare bands' conductivity masses, averaged over each edge's carriers at 300 K", "program": "The DFT code and BoltzTraP2 26.3.1"}, "notes": ["A carrier's mass is the harmonic mean over directions.", "The distance to the next band is the least at one k-point, among the states within 0.1 eV of the edge.", "The masses are averaged over magnetic domains.", "The moments are held in their order, which a real crystal may have lost at 300 K. Another order, even of nearly the same energy, can halve or double a heavy mass.", "Values are capped at 50 mₑ. A heavier mass is only rough, and the interpolation's noise can make it far too light.", "These masses can depend strongly on the U, and with the same U two codes differed by a quarter in one of our tests. Real carriers in such a crystal may hop as small polarons, which are left out.", "The remaining notes are on the crystal's structure and ground state.", "In our tests on oxides, the gap in r²SCAN with a U missed measured ones by 0.5 eV on average, and was about as often too wide as too narrow.", "r²SCAN+U can choose the wrong magnetic order, or give one to a crystal that really has none."], "caution": "Some of these results are doubtful; see the notes after them.", "values": {"electron_mass_mₑ": 0.46, "electron_masses_by_direction_mₑ": {"at 3° from [10−1]": 0.57, "across that direction": 0.42}, "electron_density_of_states_mass_mₑ": 0.45, "effective_density_of_conduction_states_at_300_K_per_cm3": 7.7e+18, "distance_to_the_next_conduction_band_of_its_spin_eV": 0.83, "hole_mass_mₑ": "over 50", "hole_masses_by_direction_mₑ": {"along [101]": 25, "along b": "over 50", "along [10−1]": "over 50"}, "hole_density_of_states_mass_mₑ": 20, "effective_density_of_valence_states_at_300_K_per_cm3": 2.2e+21, "distance_to_the_next_valence_band_of_its_spin_eV": 0.0}, "structure": {"cell": {"a": 7.142, "b": 11.977, "c": 7.031, "beta": 91.63}, "sites": [["Cs", "2a", 0, 0, 0], ["Cs", "2a", 0.3244, 0, 0.6055], ["Rb", "4b", 0.1532, 0.2643, 0.3022], ["Rb", "4b", 0.1616, 0.281, 0.8051], ["Zn", "2a", 0.4598, 0, 0.1139], ["Fe", "2a", 0.8576, 0, 0.493], ["O", "2a", 0.6631, 0, 0.3016], ["O", "4b", 0.3644, 0.1382, 0.0343], ["O", "4b", 0.4568, 0.3639, 0.5777]], "relaxed_in": "r²SCAN+U (U = 2.5 eV on Fe)", "starting_structure": "a calculated one from the Open Quantum Materials Database"}, "ground_state": {"method": "r²SCAN+U", "program": "dft", "energy_above_hull_meV_per_atom": 0, "magnetic_order": "antiferromagnetic"}, "notes_on_the_results": {"notes": ["Holes: 24.6 mₑ along [101], 160 along b and 380 along [10−1], with a harmonic mean of 61. Their density-of-states mass, with all bands and valleys, is 19.8 mₑ. At the edge's own wavevector, the next band of its spin lies 0.04 eV lower. Among the states within 0.1 eV of the edge, that vertical distance falls to zero.", "The magnetic cell is twice as large as the crystal's primitive cell. That folds the bands, so the next band can be the same one, brought from another wavevector.", "The interpolation failed our checks on a uniform k-mesh of 96 points, so these masses are from one of 270, with any finer points near the band edges."], "on_the_method": {"known_error": "We have no test on magnets or on bands as narrow as its holes', whose masses depend strongly on the functional and the U, and whose real carriers often hop as small polarons."}}, "run_times": {"this_property": ["r²SCAN+U single point with band energies, 10 runs (26 atoms, 64 k-points, spin-polarised): from 2.1 min (bands at 50 k-points) to 10 min (bands at 320 k-points) on 16 vCPUs, summing to 56 min.", "BoltzTraP2, band interpolation and Boltzmann transport, 2 runs (26 atoms, 8 bands): 7 s (394 irreducible k-points) and 18 s (952 irreducible k-points) on 4 vCPUs (AMD EPYC).", "Together these used 15 vCPU-hours."]}}